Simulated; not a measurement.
{"formula": "Li6Co2OF11", "space_group": "P1", "property": "effective masses", "method": {"name": "r²SCAN+U without spin–orbit coupling or phonons, as the bare bands' conductivity masses, averaged over each edge's carriers at 300 K", "program": "The DFT code and BoltzTraP2 26.3.1"}, "notes": ["A carrier's mass is the harmonic mean over directions.", "The distance to the next band is the least at one k-point, among the states within 0.1 eV of the edge.", "A density-of-states mass is that of one band with both spins which would hold as many carriers.", "The moments are held in their order, which a real crystal may have lost at 300 K. Another order, even of nearly the same energy, can halve or double a heavy mass.", "Values are capped at 50 mₑ. A heavier mass is only rough, and the interpolation's noise can make it far too light.", "These masses can depend strongly on the U, and with the same U two codes differed by a quarter in one of our tests. Real carriers in such a crystal may hop as small polarons, which are left out.", "Coordinates of k are in the reciprocal axes of the conventional cell.", "The remaining notes are on the crystal's structure and ground state.", "In our tests on five chlorides and bromides, the gap in r²SCAN with a U was up to 1.5 eV too narrow. We have tested no fluoride, whose gap may be several eV too narrow.", "r²SCAN+U can choose the wrong magnetic order, or give one to a crystal that really has none."], "caution": "Some of these results are doubtful; see the notes after them.", "values": {"electron_mass_mₑ": 15, "electron_masses_by_direction_mₑ": {"at 6° from b": 8.5, "at 11° from the normal to the ab plane": 15, "at 4° from the normal to the bc plane": "over 50"}, "electron_density_of_states_mass_mₑ": 6.8, "effective_density_of_conduction_states_at_300_K_per_cm3": 4.4e+20, "conduction_bottom_at": "zone-boundary point k = (0.5, 0.5, 0.5)", "distance_to_the_next_conduction_band_of_its_spin_eV": 0.65, "distance_to_the_conduction_bottom_of_the_other_spin_eV": 0.53, "hole_mass_mₑ": 39, "hole_masses_by_direction_mₑ": {"at 12° from the normal to the bc plane": 20, "at 15° from b": 44, "at 12° from the normal to the ab plane": "over 50"}, "hole_density_of_states_mass_mₑ": 12, "effective_density_of_valence_states_at_300_K_per_cm3": 1.1e+21, "valence_top_at": "zone-boundary point k = (0, 0, 0.5)", "distance_to_the_next_valence_band_of_its_spin_eV": 0.16, "distance_to_the_valence_top_of_the_other_spin_eV": 0.12}, "structure": {"cell": {"a": 5.069, "b": 5.681, "c": 8.241, "alpha": 71.4, "beta": 88.36, "gamma": 63.91}, "sites": [["Li", "1a", 0, 0, 0], ["Li", "1a", 0.0425, 0.9042, 0.6315], ["Li", "1a", 0.3082, 0.4315, 0.0245], ["Li", "1a", 0.6534, 0.0041, 0.2939], ["Li", "1a", 0.726, 0.4954, 0.6047], ["Li", "1a", 0.7973, 0.4346, 0.2152], ["Co", "1a", 0.2806, 0.4182, 0.4217], ["Co", "1a", 0.5377, 0.9545, 0.8184], ["O", "1a", 0.253, 0.1935, 0.5963], ["F", "1a", 0.2399, 0.2288, 0.2729], ["F", "1a", 0.2732, 0.1732, 0.9317], ["F", "1a", 0.3055, 0.75, 0.8562], ["F", "1a", 0.3053, 0.6573, 0.2205], ["F", "1a", 0.3185, 0.6474, 0.5342], ["F", "1a", 0.714, 0.1977, 0.4352], ["F", "1a", 0.7222, 0.2225, 0.104], ["F", "1a", 0.764, 0.1624, 0.7692], ["F", "1a", 0.7857, 0.7292, 0.7005], ["F", "1a", 0.8231, 0.7189, 0.0227], ["F", "1a", 0.8454, 0.6314, 0.3808]], "relaxed_in": "r²SCAN+U (U = 2.3 eV on Co)", "starting_structure": "a calculated one from the Alexandria database"}, "ground_state": {"method": "r²SCAN+U", "program": "dft", "energy_above_hull_meV_per_atom": 90, "magnetic_order": "ferrimagnetic", "kind_of_order_is_decided_in_this_method": false}, "notes_on_the_results": {"notes": ["Electrons, whose edge lies at the zone-boundary point k = (0.5, 0.5, 0.5): 8.49 mₑ at 6° from b, 15.1 at 11° from the normal to the ab plane and 54 at 4° from the normal to the bc plane, with a harmonic mean of 14.8. Their density-of-states mass, that of one band with both spins which would hold as many carriers as all their valleys do, is 6.76 mₑ. At the edge's own wavevector, the next band of its spin lies 0.77 eV higher. Among the states within 0.1 eV of the edge, that vertical distance falls to about 0.65 eV. The other spin's edge lies about 0.53 eV higher.", "Holes, whose edge lies at the zone-boundary point k = (0, 0, 0.5): 19.9 mₑ at 12° from the normal to the bc plane, 43.7 at 15° from b and 220 at 12° from the normal to the ab plane, with a harmonic mean of 38.6. Their density-of-states mass, that of one band with both spins which would hold as many carriers as all their valleys do, is 12.2 mₑ. At the edge's own wavevector, the next band of its spin lies 0.35 eV lower. Among the states within 0.1 eV of the edge, that vertical distance falls to about 0.16 eV. The other spin's edge lies about 0.12 eV lower.", "HSE06 puts the valence top at zone-boundary point k = (0, 0.5, 0), so the holes' masses may differ from these.", "The gap of these bands, 1.69 eV, is well under HSE06's, 3.11, but HSE06 can overstate the gaps of such compounds, so either may be the nearer.", "The remaining notes are on the crystal's structure and ground state.", "Another structure of this formula, one from the Materials Project in space group C2, lies 9 meV per atom below the crystal.", "The magnetic order is undecided, since the lowest states are too close to rank with confidence."], "on_the_method": {"known_error": "We have no test on magnets or on bands as narrow as its electrons' and holes', whose masses depend strongly on the functional and the U, and whose real carriers often hop as small polarons."}}, "run_times": {"this_property": ["r²SCAN+U single point with band energies, 4 runs (20 atoms, 224 k-points, spin-polarised): from 58 s (bands at 162 k-points) to 2.1 min (bands at 320 k-points) on 16 vCPUs, summing to 5.2 min.", "BoltzTraP2, band interpolation and Boltzmann transport (20 atoms, 7 bands, 421 irreducible k-points): 5 s on 4 vCPUs (Intel Xeon).", "Together these used 83 vCPU-minutes."]}}